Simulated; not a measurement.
{"formula": "AgBiOF2", "space_group": "Cmcm", "property": "effective masses", "method": {"name": "r²SCAN without spin–orbit coupling or phonons, as the bare bands' conductivity masses, averaged over each edge's carriers at 300 K", "program": "The DFT code and BoltzTraP2 26.3.1", "known_error": "Without spin–orbit coupling, masses in compounds of Tl, Pb, Bi, Po or At can be far off, and in our tests on two lead chalcogenides were about four times the measured ones or more."}, "notes": ["A carrier's mass is the harmonic mean over directions.", "The distance to the next band is the least at one k-point, among the states within 0.1 eV of the edge.", "Spin–orbit coupling on its heavy atoms can change the masses markedly.", "Values are capped at 50 mₑ. A heavier mass is only rough, and the interpolation's noise can make it far too light.", "Coordinates of k are in the reciprocal axes of the conventional cell.", "The remaining notes are on the crystal's structure and ground state.", "r²SCAN puts Cu's and Ag's filled d levels too high, so such a compound's gap is typically 1 to 2 eV too narrow, and can close.", "With spin–orbit coupling a gap in r²SCAN is usually too narrow, so it needn't be nearer the real one than the gap without."], "values": {"electron_mass_mₑ": 0.59, "electron_masses_by_direction_mₑ": {"along a": 0.46, "along c": 0.63, "along b": 0.76}, "electron_density_of_states_mass_mₑ": 0.6, "effective_density_of_conduction_states_at_300_K_per_cm3": 1.2e+19, "conduction_bottom_at": "zone-boundary point k = (0, 1, 0)", "distance_to_the_next_conduction_band_eV": 1.34, "hole_mass_mₑ": 2.5, "hole_masses_by_direction_mₑ": {"along c": 1.5, "along a": 1.9, "along b": "over 50"}, "hole_density_of_states_mass_mₑ": 5.2, "effective_density_of_valence_states_at_300_K_per_cm3": 2.9e+20, "valence_top_at": "zone-boundary point k = (0.5, 0.5, 0)", "distance_to_the_next_valence_band_eV": 0.44}, "structure": {"cell": {"a": 3.524, "b": 12.057, "c": 7.267}, "sites": [["Ag", "4a", 0, 0, 0], ["Bi", "4c", 0, 0.2792, 0.25], ["O", "4c", 0, 0.8924, 0.25], ["F", "8f", 0, 0.3336, 0.5532]], "relaxed_in": "r²SCAN", "starting_structure": "a calculated one from the Open Quantum Materials Database"}, "ground_state": {"method": "r²SCAN", "program": "dft", "energy_above_hull_meV_per_atom": 28, "magnetic_order": "none"}, "notes_on_the_results": {"notes": ["Holes, whose edge lies at the zone-boundary point k = (0.5, 0.5, 0): 1.50 mₑ along c, 1.88 along a and 730 along b, with a harmonic mean of 2.50. Their density-of-states mass, with all bands and valleys, is 5.16 mₑ. At the edge's own wavevector, the next band lies 0.65 eV lower. Among the states within 0.1 eV of the edge, that vertical distance falls to about 0.44 eV."]}, "run_times": {"this_property": ["r²SCAN single point with band energies, 2 runs (10 atoms, 80 k-points): 8 s (bands at 1 k-point) and 16 s (bands at 81 k-points) on 4 vCPUs (AMD EPYC).", "r²SCAN single point with band energies, 4 runs (10 atoms, 80 k-points): from 9 s (bands at 320 k-points) to 11 s (bands at 287 k-points) on 16 vCPUs (AMD EPYC), summing to 39 s.", "BoltzTraP2, band interpolation and Boltzmann transport (10 atoms, 3 bands, 579 irreducible k-points): 6 s on 4 vCPUs (AMD EPYC).", "Together these used 12 vCPU-minutes."]}}